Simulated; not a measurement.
{"formula": "Gd3NbO7", "space_group": "C222_1", "property": "refractive index and optical absorption", "method": {"name": "r²SCAN by independent particles, moved to HSE06's gap, without excitons, local fields, phonons or spin–orbit coupling", "program": "dft", "known_error": "We have no test on magnets, and in our tests on 54 other crystals with direct gaps over 1.2 eV, it missed the refractive index measured below the gap by 3% on average."}, "notes": ["In a magnet one shift for all transitions is crude, and those within an ion's own shell, which colour many such crystals, are missing. r²SCAN misplaces the f levels of Gd, so the transitions from or to them are unreliable.", "The onsets share the error of HSE06's gap. In our tests on 35 oxides of early transition metals to which it gave over 4 eV, HSE06's gap was always wider than the measured one, mostly an edge of absorption, by 1.0 eV on average.", "The remaining notes are on the crystal's structure and ground state.", "In a wide-gap oxide of Ti, V, Nb, Ta, Mo or W, the gap in r²SCAN is typically 0 to 15% below the measured edge of absorption, by our tests.", "r²SCAN can choose the wrong magnetic order, or give one to a crystal that really has none."], "caution": "The crystal's structure or ground state is in some doubt; see the notes after the results.", "values": {"refractive_index_at_long_wavelengths": 2.08, "electronic_permittivity": 4.34, "refractive_index_at_589_nm": 2.13, "refractive_index_at_589_nm_by_polarisation": {"along a": 2.15, "along b": 2.15, "along c": 2.09}, "birefringence_at_long_wavelengths": 0.061, "birefringence_at_589_nm": 0.068, "abbe_number": 33, "onset_of_direct_absorption_at_1_per_μm_eV": 4.7, "onset_above_band_gap_eV": 0.36, "onset_of_direct_absorption_at_10_per_μm_eV": 5.21, "direct_absorption_at_589_nm_per_μm": 0, "efficiency_of_an_ideal_solar_cell_0.5_μm_thick_by_direct_absorption_percent": 0.0}, "structure": {"cell": {"a": 7.601, "b": 10.618, "c": 7.522}, "sites": [["Gd", "4a", 0.0349, 0, 0], ["Gd", "8c", 0.2324, 0.2685, 0.7593], ["Nb", "4a", 0.5024, 0, 0], ["O", "4b", 0, 0.1288, 0.25], ["O", "4b", 0, 0.5653, 0.25], ["O", "4b", 0, 0.8612, 0.25], ["O", "8c", 0.1762, 0.3729, 0.0439], ["O", "8c", 0.204, 0.3778, 0.4771]], "relaxed_in": "r²SCAN", "starting_structure": "a calculated one from the Materials Project"}, "ground_state": {"method": "r²SCAN", "program": "dft", "energy_above_hull_meV_per_atom": 0, "magnetic_order": "antiferromagnetic", "kind_of_order_is_decided_in_this_method": false}, "notes_on_the_results": {"notes": ["Every transition is moved up by 1.13 eV, which makes the least direct gap 4.58 eV, as in HSE06. The band gap in HSE06 is 4.34 eV, and without phonons nothing is absorbed between the two.", "The transition across r²SCAN's least direct gap, at Γ, is weak: its Kane energy 2|p|²/m is 0.05 eV, as a mean over polarisations (0.14 along a, 0.00 along b and 0.00 along c). The first transition at that point whose mean Kane energy is 1 eV or more lies 0.69 eV higher.", "Some polarisation reaches 1 per μm at 4.64 eV, and at 4.81 eV all of them do, a spread of 0.17 eV. By axis, it is first reached at 4.64 eV along a, 4.81 eV along b and 4.68 eV along c.", "Up to 12 eV, the mean ε₂, smoothed, has peaks of 4.4 at 6.3 eV and 5.6 at 11.1 eV.", "The remaining notes are on the crystal's structure and ground state.", "The magnetic order is undecided, since the lowest states are too close to rank with confidence.", "The gap depends on the order: in r²SCAN and on the same k-points, another state, with a net moment of 7.0 μB per formula unit, has a gap that is 0.16 eV narrower."]}, "run_times": {"this_property": ["HSE06 single point with band energies (22 atoms, 3×3×3 k-mesh, bands at 3 k-points, spin-polarised): 5.2 min on 16 vCPUs (AMD EPYC).", "r²SCAN single point with independent-particle optics, 2 runs (22 atoms, 128 k-points, spin-polarised): 87 s (1 k-point for the optics, 117 empty bands) and 18 min (148 empty bands) on 16 vCPUs (AMD EPYC).", "Together these used 6.6 vCPU-hours."]}}